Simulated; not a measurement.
{"material": "amorphous Sb₅₇In₁₁Te₁₈Se₁₄", "nominal_atomic_percent": {"In": 11.0, "Sb": 57.0, "Se": 14.0, "Te": 18.0}, "how_its_cells_were_made": "A learned potential (a NEP) cooled 6 melts of about 100 atoms (starting temperature 1200 K) at 0.7 to 6.3 K/ps, under 0.3 GPa, and another, PET-MAD, annealed them. VASP, in r²SCAN+rVV10 without spin, then relaxed each glass's atoms and volume at 0 K. The melts were cooled under a load, which was chosen to bring six trial glasses near their measured densities. So fast a quench leaves more disorder than a real glass has, and the composition may really crystallise or unmix.", "cell": "Number 3 of 6. One cell's values scatter about the glass's.", "atoms_in_the_cell": {"In": 11, "Sb": 57, "Se": 14, "Te": 18}, "structure": {"method": "A learned potential's quench, last relaxed in r²SCAN+rVV10 by our DFT code.", "cubic_cell_side_angstrom": 14.691, "positions_angstrom": {"In": [[0.42, 5.18, 4.02], [1.36, 1.55, 10.15], [11.95, 7.96, 13.83], [10.04, 2.24, 4.23], [11.39, 6.51, 6.51], [8.94, 7.83, 1.18], [5.39, 9.39, 0.87], [0.33, 6.07, 0.09], [7.04, 2.7, 6.78], [12.01, 3.56, 1.17], [14.36, 1.04, 4.18]], "Sb": [[4.01, 0.8, 7.14], [2.33, 1.93, 5.11], [9.44, 6.47, 9.25], [5.23, 6.93, 7.78], [0.75, 14.09, 12.19], [9.84, 2.37, 12.57], [3.91, 1.68, 11.52], [12.77, 11.69, 4.38], [5.8, 12.0, 11.64], [14.08, 0.73, 14.43], [4.69, 9.0, 9.75], [6.72, 4.48, 9.66], [4.69, 14.05, 9.88], [6.47, 12.0, 7.07], [1.3, 14.57, 7.84], [4.81, 13.58, 5.13], [7.23, 10.31, 9.72], [13.48, 5.49, 8.81], [2.58, 5.69, 10.83], [5.76, 6.47, 11.55], [0.21, 9.32, 9.88], [10.35, 11.93, 8.71], [4.4, 5.53, 0.61], [12.55, 0.9, 10.17], [12.12, 8.26, 9.76], [13.04, 13.04, 9.02], [10.75, 2.29, 8.37], [5.84, 0.94, 2.67], [9.22, 0.76, 0.27], [11.58, 9.7, 7.32], [11.06, 4.38, 10.34], [4.04, 3.19, 3.05], [7.28, 2.75, 0.86], [0.39, 10.31, 1.3], [3.91, 3.59, 9.31], [1.4, 7.09, 8.55], [9.18, 13.17, 6.38], [2.56, 10.33, 3.26], [8.39, 7.96, 11.55], [14.39, 10.51, 7.26], [8.02, 6.1, 4.92], [7.18, 2.12, 11.3], [9.39, 11.54, 14.47], [7.88, 7.97, 7.2], [13.41, 12.0, 11.75], [3.29, 10.8, 12.31], [13.37, 12.59, 1.73], [13.8, 3.31, 6.95], [2.43, 12.79, 14.32], [10.22, 14.49, 11.37], [1.9, 1.79, 0.92], [4.17, 8.56, 5.58], [13.34, 9.05, 3.29], [9.94, 11.14, 4.4], [1.76, 4.37, 6.42], [2.24, 12.57, 9.81], [8.12, 0.92, 8.85]], "Se": [[3.9, 0.25, 14.54], [7.63, 1.0, 4.65], [12.87, 2.83, 13.48], [12.69, 6.1, 1.33], [11.73, 13.45, 13.28], [0.76, 13.99, 2.52], [14.43, 3.08, 2.44], [9.37, 4.17, 6.28], [6.26, 4.8, 13.5], [12.63, 4.58, 4.97], [11.21, 1.09, 1.93], [11.14, 9.64, 1.05], [7.58, 9.62, 14.15], [14.31, 7.66, 12.86]], "Te": [[5.26, 4.45, 5.36], [2.22, 4.08, 13.81], [3.63, 8.13, 13.82], [10.94, 9.92, 11.71], [6.64, 9.93, 5.09], [10.29, 7.47, 3.91], [9.15, 4.27, 2.28], [1.9, 6.87, 2.32], [4.57, 11.82, 1.89], [0.16, 4.07, 10.91], [0.37, 8.31, 5.52], [3.35, 10.47, 7.66], [7.3, 13.51, 13.49], [11.96, 0.43, 5.53], [6.33, 7.26, 2.45], [2.24, 12.42, 5.21], [8.72, 12.65, 2.33], [9.71, 6.21, 13.57]]}}, "density": {"method": "The volume that VASP's r²SCAN+rVV10 gave after the learned potential's quench.", "known_error": "It was about 4% under the measured density in 32 chalcogenide glasses and films.", "g_per_cm3": 6.08}, "thermal_conductivity": {"method": "Calculated by the harmonic theory of Allen and Feldman, in r²SCAN+rVV10 without spin, by our plane-wave PAW DFT code. That relaxed the cell's atoms again at its volume, to 0.003 eV/Å, and found its force constants by perturbation theory, at 300 eV and Γ. They were interpolated to 4×4×4 wavevectors. The long-ranged forces of the Born charges are left out in this cell, where the filled and empty levels at that k-point, which may be a defect's, lie within 0.5 eV, and the levels there are smeared by 0.05 eV. A mode's diffusivity sums its couplings to the others by the heat flux, and we gave that sum's delta function a Gaussian's standard deviation of 0.31 meV, which is four spacings of the lower half of the modes. The modes have Bose–Einstein statistics, and the structure is frozen at every temperature. Anharmonicity, the long free paths of sound waves, any electrons' heat and a film's interfaces are left out.", "known_error": "It usually reads low, and it failed its check on changes. For about 35 chalcogenide glasses and films at room temperature, it gave a median of about 0.75 of the measured value, and 0.6 to 1.15 for eight in ten. Most bulk selenides read about 0.7, as did Ge₂Sb₂Te₅, the best-measured film, while one laboratory's films and two Te-rich glasses mostly read high. It followed the changes among bulk Ge–Ga–Se glasses, but among like tellurides it did worse than assuming none. Other temperatures are unchecked, and many such glasses soften or crystallise below 600 K.", "at_300_k_w_per_m_k": 0.184, "along_x_y_and_z_at_300_k_w_per_m_k": [0.191, 0.178, 0.183], "by_temperature_w_per_m_k": {"100 K": 0.171, "150 K": 0.179, "200 K": 0.182, "250 K": 0.183, "300 K": 0.184, "400 K": 0.185, "500 K": 0.185, "600 K": 0.185}}, "notes_on_the_results": {"remarks": ["5 of the 6 melts showed Bragg peaks at first, and ended amorphous only when cooled again, faster."]}, "run_times": ["r²SCAN+rVV10 relaxation, perturbation theory and Allen–Feldman sums in our DFT code (100 atoms): 1,059 s on 16 vCPUs (AMD EPYC)."]}